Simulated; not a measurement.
{"formula": "Ti6NbIn", "space_group": "Pm-3", "property": "plasma frequency and Fermi velocity", "method": {"name": "r²SCAN", "program": "The DFT code and BoltzTraP2 26.3.1", "known_error": "In our tests on 28 metals, its plasma frequencies missed the measured ones by 13% in the median and were mostly too high, most of all in the magnets Fe and FeSn, at 1.7 and 2.6 times the measured."}, "notes": ["BoltzTraP2 interpolated the bands from 336 irreducible k-points. The sums over the Fermi surface are at 300 K, without spin–orbit coupling. The plasma frequency is Drude's, unscreened. All electrons are taken to have one mean free path λ, which isn't calculated. Correlations that make electrons heavier are left out.", "These are the figures of the magnetic order that is given, and can change much with that order.", "The remaining notes are on the crystal's structure and ground state.", "r²SCAN can give a metal moments that are too large, or that the real one lacks, and can choose the wrong order."], "caution": "The crystal's structure or ground state is in some doubt; see the notes after the results.", "values": {"plasma_frequency_eV": 2.34, "rms_fermi_velocity_1e5_m_per_s": 1.87, "resistivity_times_mean_free_path_1e-16_ohm_m2": 17.7}, "structure": {"cell": {"a": 5.233}, "sites": [["Ti", "6f", 0.2486, 0, 0.5], ["Nb", "1a", 0, 0, 0], ["In", "1b", 0.5, 0.5, 0.5]], "relaxed_in": "r²SCAN", "starting_structure": "a calculated one from the Alexandria database"}, "ground_state": {"method": "r²SCAN", "program": "dft", "energy_above_hull_meV_per_atom": 62, "magnetic_order": "antiferromagnetic"}, "notes_on_the_results": {"notes": ["On their own k-mesh, these sums have 1.07 states per eV and atom at the Fermi level.", "The remaining notes are on the crystal's structure and ground state.", "In its magnetic order, a distortion strains the crystal by up to 0.4% and shifts atoms by up to 0.02 Å, which is averaged out in the structure that is given."]}, "run_times": {"this_property": ["r²SCAN single point with band energies, 5 runs (16 atoms, 7×7×7 k-mesh, spin-polarised): from 25 s (bands at 56 k-points) to 77 s (bands at 320 k-points) on 16 vCPUs, summing to 4.2 min.", "BoltzTraP2, band interpolation and Boltzmann transport, 3 runs (16 atoms, 26 bands): from 8 s (336 irreducible k-points) to 9 s (125 irreducible k-points) on 4 vCPUs (AMD EPYC), summing to 26 s.", "Together these used 69 vCPU-minutes."]}}